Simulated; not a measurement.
{"formula": "Fe5B3", "space_group": "I4/mcm", "property": "phonon-limited electrical resistivity", "method": {"name": "Harmonic phonons and their coupling to each spin's electrons by linear response in PBEsol, without spin–orbit coupling, and then the Boltzmann equation with the spins held in the ground state's order, whose result our own script scales to the converged plasma energies", "program": "dft", "known_error": "It leaves out magnons and disorder of the spins, and in our tests it gave 0.24 to 0.79 times the measured resistivities of seven magnets that are ordered at 300 K, and Fe's current a polarisation of 21%, against 77% measured in a film (arXiv:2412.20531)."}, "notes": ["The mesh of phonons stands for a supercell 14 Å wide.", "The current is shared between the spins by Ziman's formula, as if only phonons scattered, and no collision flipped a spin.", "Magnons and disorder of the spins are left out. They add to the resistivity and mix the two spins' currents, the more so the nearer the ordering temperature is, which isn't calculated here.", "A magnet's phonons are interpolated plainly, with no correction from the mesh for the Fermi surface, which can put λ a fifth or more off.", "These numbers are for spins that are held in order, which can itself make directions differ. If the real crystal orders only below 300 K, or not at all, then at 300 K its current isn't polarised, and any disordered moments may scatter more than the phonons do.", "It's in PBEsol since we don't run r²SCAN's linear response on magnets.", "The remaining notes are on the crystal's structure and ground state.", "r²SCAN puts the magnetic metals Cr, Fe and Co too low in energy beside many of their compounds, so one that has been made can seem unstable, most of all where that element is among its competing phases.", "r²SCAN can give a metal moments that are too large, or that the real one lacks, and can choose the wrong order."], "caution": "Some of these results are doubtful; see the notes after them.", "values": {"resistivity_300K_microohm_cm": 45, "resistivity_by_axis_300K_microohm_cm": {"a": 44, "c": 48}, "current_weighted_mean_free_path_300K_nm": 3.0, "currents_spin_polarisation_towards_the_majority_percent": 22, "carriers_by_spin": {"majority": {"plasma_energy_eV": 2.3, "states_at_fermi_level_per_eV_per_atom": 0.28, "electron_phonon_coupling_lambda": 0.36, "transport_electron_phonon_coupling": 0.38}, "minority": {"plasma_energy_eV": 2.8, "states_at_fermi_level_per_eV_per_atom": 0.58, "electron_phonon_coupling_lambda": 0.9, "transport_electron_phonon_coupling": 0.92}}}, "structure": {"cell": {"a": 5.377, "c": 9.922}, "sites": [["Fe", "4c", 0, 0, 0], ["Fe", "16l", 0.1705, 0.6705, 0.1466], ["B", "4a", 0, 0, 0.25], ["B", "8h", 0.3819, 0.8819, 0]], "relaxed_in": "r²SCAN", "starting_structure": "a calculated one, made by putting other elements into a structure from the Materials Project or the Crystallography Open Database and relaxing it with the learned potential PET-OMat"}, "ground_state": {"method": "r²SCAN", "program": "dft", "energy_above_hull_meV_per_atom": 12, "magnetic_order": "ferromagnetic"}, "notes_on_the_results": {"notes": ["The values aren't for the structure given, but for the one to which it relaxes again in PBEsol, where its volume is 4.9% smaller. The moments within its atoms' spheres are 29% below the ground state's, and its net moment is 8.48 μB per formula unit, against the ground state's 11.56.", "The resistivity that is given without an axis is the inverse of the conductivity's mean over directions, any mean free path is a mean too, and each plasma energy a root mean square. The mean free path is so short that a real crystal's resistivity would begin to saturate.", "Any mean free path isn't scaled to the converged plasma energies, and its convergence wasn't checked. With an eighth of the points on the mesh for the Fermi surface, the resistivity differs by up to 10%. For a spin that carries much of the current, the density of states on the mesh for the Fermi surface is 4% below the converged one, so λ is probably about as much too low. The phonons' own mesh wasn't refined. At q = (0.5, 0, 0.5) in the reciprocal axes of the cell that is given, where a distortion would double the primitive cell, the phonons are merely interpolated, so an instability there could be missed."]}, "run_times": {"this_property": ["PBEsol single point, 2 runs (16 atoms, spin-polarised): 7 s (75 k-points) and 33 s (800 k-points) on 4 vCPUs.", "PBEsol relaxation (16 atoms, 245 k-points, spin-polarised, 6 steps): 36 s on 4 vCPUs (Intel Xeon Platinum 8488C).", "PBEsol DFPT electron–phonon coupling with its ground state and Boltzmann resistivity (16 atoms, 128 k-points, 16-point q-mesh, 3,456-point fine k- and q-mesh, spin-polarised): 2.2 h on 60 vCPUs (Intel Xeon).", "Together these used 132 vCPU-hours."]}}